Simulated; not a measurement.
{"material": "amorphous SiO₂/largely crystalline HfO₂ with an oxide layer of Ga", "family": "dipole layers between amorphous silica and largely crystalline hafnia", "design": {"dopant": "Ga", "codopant": null, "share": 50}, "added_cations_1e14_per_cm2": {"Ga": 7.26}, "method": "Learned potentials made this structure. NEP89 quenched the two films, and PET-MAD relaxed them, and then, with every mass set to 25 u, melted the middle of the stack at 5000 K, held it at 3200 K for 4.5 ps, cooled it to 1400 K in 9 ps and then to 100 K, and relaxed it. r²SCAN at 500 eV (PAW, Γ point, dipole correction) then relaxed it for up to 12 steps, towards 0.12 eV/Å. Atoms tagged 0 stayed where the potentials put them, and those tagged 2 moved as one body. The undoped stacks' and crystalline oxides' values were calculated beforehand in the DFT code, with the same PAW files. A threshold shift is the vacuum step of a blank, which is the same stack with a layer of HfO₂, less this stack's.", "check_against_measurements": "This method missed its check: for six elements, differences between mean shifts were 0.32 V off, where 0.25 was allowed and predicting no change gives 0.44. That supports a large change's direction, and not its size. The other quantities are unchecked. No measured shift was compared for Ga.", "limits": "There is no silicon channel, gate metal or fixed charge, and the layer was put at the interface by hand. The potentials have no explicit long-range electrostatics. PET-MAD's energies favour large dipoles more than r²SCAN's do, so it probably exaggerates differences between layers. The slab's free faces can set its gap. The melt's height is fixed by an assumed volume for each oxide, which the added thickness mostly repeats.", "note": "This is one small glass. Its step scatters from glass to glass by 0.6 to 1.2 V, depending on the layer, so only the mean of many is a prediction. A state's shares are as the DFT code divides it among the atoms, and another division would give other shares.", "zero_of_the_shifts": "The blank only adds HfO₂ to HfO₂, which should shift nothing, yet its vacuum step lies 0.26 ± 0.05 V from that of the stack with no layer, for an unknown cause. So the zero of these shifts is unsure by about that much, and those from the blank were mostly more negative than the measured ones.", "threshold_shift_of_all_cells_V": {"mean": 0.137, "standard_error": 0.067, "cells": 128, "mean_from_the_stack_with_no_layer": 0.402}, "r2SCAN": {"vacuum_step_hafnia_less_silica_eV": -1.805, "slab_gap_eV": 4.277, "highest_filled_state_shares": {"O": 0.95, "Si": 0.03, "Hf": 0.01, "Ga": 0.02}, "lowest_empty_state_shares": {"O": 0.57, "Si": 0.06, "Hf": 0.08, "Ga": 0.29}, "threshold_shift_V": -0.101, "largest_force_left_eV_per_angstrom": 0.335, "dopants": {"Ga": {"effective_coordination_number": 4.06, "oxygen_bond_angstrom": 1.86, "share_of_its_oxygens_on_Si": 0.55, "share_of_its_oxygens_on_Hf": 0.55}}, "Si_O_Si_bridges": 40, "oxygens_on_one_Si": 16, "O_O_bonds": 0}, "structure_from_the_learned_potentials": {"cell_angstrom": [10.5, 10.5, 29.0], "elements": "O O O O O Si O Si O O O O Si O Si O Si O Si O O O O Si O Si Si Si O Si O O O Si O Si Si O Si Si O O Si O O Si O Si O O O O O O O Si Si O O O O Si O O O O O O Si O O Si O Hf O O O O Hf Hf O O Hf O O Hf O O Hf O Hf O O O O O Hf O Hf O O O O O O O Hf O O O Hf Hf Hf O O Hf O Hf Hf O O O Hf Hf Hf O O O O O O Hf Hf Hf O O Hf O O O O O O Hf O O Ga Ga O O O O O Ga Ga Ga O O O O Ga Ga O Ga", "tags": "00010111010101100110000000010110111000000010110111001100010111111011110112222121121122112121222212112222122121122112121222111122211211121111121211111111111111111111", "positions_angstrom": [[1.98, 3.914, 8.208], [7.871, 2.614, 8.325], [5.545, 5.747, 6.83], [5.432, 8.2, 10.674], [4.013, 0.08, 6.249], [2.282, 2.155, 11.74], [4.258, 5.327, 10.802], [0.866, 4.781, 11.865], [9.98, 6.447, 5.448], [9.942, 5.087, 12.528], [4.756, 4.007, 8.597], [6.525, 8.396, 13.877], [0.583, 4.335, 8.937], [7.265, 9.864, 9.831], [4.219, 8.854, 11.472], [0.914, 9.46, 9.187], [7.845, 2.907, 6.71], [1.089, 3.184, 12.058], [2.165, 10.308, 9.76], [8.814, 4.104, 6.189], [8.344, 1.584, 5.875], [6.611, 7.559, 8.507], [1.002, 4.284, 5.794], [5.262, 9.753, 6.866], [1.362, 9.98, 6.673], [8.335, 0.04, 6.397], [10.143, 5.045, 6.288], [10.492, 4.247, 16.625], [5.351, 8.254, 6.242], [4.685, 5.015, 14.94], [7.281, 1.137, 12.746], [2.798, 0.661, 8.501], [2.14, 5.592, 12.48], [8.0, 7.868, 13.277], [5.344, 2.282, 13.578], [9.176, 7.733, 6.086], [5.084, 4.227, 7.028], [10.095, 8.07, 7.383], [2.203, 3.553, 6.62], [0.196, 9.522, 7.738], [6.27, 3.27, 6.46], [4.989, 9.603, 8.452], [6.489, 2.618, 12.466], [9.394, 0.018, 7.652], [8.721, 1.587, 10.689], [4.597, 3.811, 10.227], [2.123, 1.965, 6.314], [3.712, 5.9, 12.219], [8.539, 9.12, 12.381], [7.801, 6.45, 12.374], [6.756, 10.362, 6.737], [8.835, 9.25, 5.468], [3.887, 7.569, 12.542], [4.619, 10.219, 12.187], [10.26, 2.956, 9.11], [2.582, 0.539, 6.902], [6.294, 7.138, 6.959], [3.001, 9.11, 10.463], [7.734, 7.048, 6.278], [4.655, 5.236, 13.318], [8.432, 4.286, 10.504], [8.386, 4.95, 12.037], [4.56, 6.594, 15.523], [3.363, 2.879, 10.773], [1.791, 0.833, 10.967], [10.331, 5.324, 7.89], [5.865, 3.058, 10.991], [0.879, 5.138, 10.292], [8.74, 2.828, 9.701], [7.515, 3.823, 12.861], [3.7, 4.014, 6.211], [6.142, 8.847, 9.373], [5.276, 4.978, 19.764], [1.739, 7.367, 22.025], [5.236, 0.684, 23.552], [10.488, 0.997, 21.726], [5.235, 3.491, 23.49], [1.649, 2.402, 19.812], [8.739, 2.117, 22.02], [5.24, 1.117, 17.912], [0.75, 3.86, 15.297], [1.736, 0.684, 23.547], [3.596, 3.753, 19.448], [0.536, 5.418, 17.71], [5.24, 8.744, 23.498], [5.239, 7.368, 22.029], [1.736, 10.176, 19.567], [6.91, 7.708, 17.925], [3.489, 10.033, 23.124], [1.56, 7.633, 19.747], [10.49, 10.035, 23.122], [9.818, 8.044, 17.547], [3.488, 0.998, 21.732], [8.739, 5.932, 23.55], [5.234, 5.93, 23.552], [6.992, 8.776, 21.547], [7.346, 0.774, 14.9], [10.488, 6.25, 21.73], [8.711, 1.18, 18.156], [5.226, 7.658, 19.889], [1.737, 5.931, 23.545], [3.488, 6.251, 21.73], [1.735, 3.491, 23.485], [6.988, 6.252, 21.737], [2.728, 1.776, 13.32], [3.482, 3.521, 21.535], [10.486, 4.78, 23.114], [5.126, 10.162, 19.412], [10.488, 8.771, 21.544], [6.925, 2.634, 17.836], [1.784, 1.196, 18.134], [3.484, 4.781, 23.116], [5.237, 2.116, 22.023], [8.759, 2.404, 19.802], [6.127, 4.497, 15.331], [6.99, 10.034, 23.128], [7.065, 0.081, 17.981], [1.737, 2.116, 22.016], [6.97, 9.093, 19.418], [1.741, 8.742, 23.494], [8.737, 3.492, 23.488], [10.483, 3.522, 21.531], [0.123, 3.956, 19.54], [5.172, 6.41, 18.254], [10.424, 9.064, 19.312], [8.76, 10.188, 19.671], [6.986, 3.525, 21.537], [6.988, 1.002, 21.738], [8.74, 8.743, 23.502], [6.862, 5.22, 17.845], [3.551, 5.148, 17.96], [6.986, 4.782, 23.121], [6.973, 3.839, 19.474], [3.42, 9.03, 19.381], [8.982, 4.872, 16.503], [8.743, 0.685, 23.549], [8.582, 6.488, 18.082], [5.329, 2.404, 19.848], [1.845, 4.925, 19.846], [8.742, 7.622, 19.846], [3.549, 2.352, 17.991], [3.497, 8.774, 21.542], [3.327, 10.299, 17.584], [8.739, 7.37, 22.03], [10.497, 2.932, 17.701], [10.476, 0.236, 17.904], [7.4, 3.823, 16.332], [2.232, 2.812, 14.984], [1.155, 8.845, 15.579], [3.436, 7.611, 17.98], [8.67, 10.137, 15.686], [8.235, 2.28, 15.711], [3.903, 9.641, 14.676], [4.842, 8.009, 14.385], [9.856, 8.726, 15.702], [2.084, 6.278, 18.481], [3.516, 4.005, 15.335], [9.008, 7.587, 14.522], [8.842, 4.967, 19.457], [1.973, 1.28, 15.977], [8.023, 0.023, 11.331], [2.493, 9.949, 15.852], [5.625, 0.85, 15.918], [4.325, 0.737, 13.661]]}, "structure_after_r2SCAN": {"cell_angstrom": [10.5, 10.5, 29.0], "elements": "O O O O O Si O Si O O O O Si O Si O Si O Si O O O O Si O Si Si Si O Si O O O Si O Si Si O Si Si O O Si O O Si O Si O O O O O O O Si Si O O O O Si O O O O O O Si O O Si O Hf O O O O Hf Hf O O Hf O O Hf O O Hf O Hf O O O O O Hf O Hf O O O O O O O Hf O O O Hf Hf Hf O O Hf O Hf Hf O O O Hf Hf Hf O O O O O O Hf Hf Hf O O Hf O O O O O O Hf O O Ga Ga O O O O O Ga Ga Ga O O O O Ga Ga O Ga", "tags": "00010111010101100110000000010110111000000010110111001100010111111011110112222121121122112121222212112222122121122112121222111122211211121111121211111111111111111111", "positions_angstrom": [[1.98, 3.914, 8.208], [7.871, 2.614, 8.325], [5.545, 5.747, 6.83], [5.379, 8.191, 10.654], [4.013, 0.08, 6.249], [2.215, 2.159, 11.662], [4.046, 5.355, 10.675], [0.771, 4.817, 11.876], [9.98, 6.447, 5.448], [9.819, 5.128, 12.482], [4.756, 4.007, 8.597], [6.291, 8.213, 13.979], [0.583, 4.335, 8.937], [7.295, 9.778, 9.843], [4.232, 8.898, 11.512], [0.914, 9.46, 9.187], [7.845, 2.907, 6.71], [1.1, 3.241, 12.112], [2.116, 10.37, 9.754], [8.814, 4.104, 6.189], [8.344, 1.584, 5.875], [6.611, 7.559, 8.507], [1.002, 4.284, 5.794], [5.262, 9.753, 6.866], [1.362, 9.98, 6.673], [8.335, 0.04, 6.397], [10.143, 5.045, 6.288], [10.089, 3.936, 16.172], [5.351, 8.254, 6.242], [4.352, 4.763, 14.702], [7.088, 1.25, 12.616], [2.798, 0.661, 8.501], [1.993, 5.708, 12.465], [7.715, 7.752, 13.236], [4.996, 2.44, 13.224], [9.176, 7.733, 6.086], [5.084, 4.227, 7.028], [10.095, 8.07, 7.383], [2.203, 3.553, 6.62], [0.196, 9.522, 7.738], [6.27, 3.27, 6.46], [4.989, 9.603, 8.452], [6.308, 2.729, 12.382], [9.394, 0.018, 7.652], [8.738, 1.578, 10.661], [4.514, 3.843, 10.184], [2.123, 1.965, 6.314], [3.554, 5.925, 12.1], [8.067, 9.318, 12.692], [7.627, 6.49, 12.156], [6.756, 10.362, 6.737], [8.835, 9.25, 5.468], [3.801, 7.554, 12.452], [4.83, 10.151, 12.298], [10.26, 2.956, 9.11], [2.582, 0.539, 6.902], [6.294, 7.138, 6.959], [3.008, 9.303, 10.568], [7.734, 7.048, 6.278], [4.532, 5.228, 13.151], [8.393, 4.274, 10.464], [8.277, 4.966, 11.959], [4.354, 6.306, 15.423], [3.327, 2.852, 10.72], [1.586, 0.945, 10.831], [10.331, 5.324, 7.89], [5.855, 3.205, 10.869], [0.831, 5.132, 10.297], [8.74, 2.829, 9.684], [7.385, 3.896, 12.838], [3.7, 4.014, 6.211], [6.115, 8.824, 9.369], [4.849, 4.633, 19.271], [1.319, 7.034, 21.535], [4.816, 0.351, 23.062], [10.068, 0.665, 21.236], [4.815, 3.158, 23.0], [1.249, 2.092, 19.36], [8.319, 1.784, 21.53], [4.834, 0.851, 17.561], [0.35, 3.58, 14.844], [1.316, 0.352, 23.057], [3.174, 3.488, 18.966], [0.086, 5.127, 17.235], [4.82, 8.412, 23.008], [4.819, 7.035, 21.539], [1.379, 9.871, 19.149], [6.543, 7.45, 17.406], [3.069, 9.7, 22.634], [1.167, 7.318, 19.315], [10.07, 9.702, 22.632], [9.575, 7.682, 17.225], [3.068, 0.666, 21.242], [8.319, 5.599, 23.06], [4.814, 5.598, 23.062], [6.572, 8.443, 21.057], [7.154, 0.12, 14.45], [10.068, 5.918, 21.24], [8.315, 0.798, 17.512], [4.824, 7.35, 19.383], [1.317, 5.598, 23.055], [3.068, 5.918, 21.24], [1.315, 3.159, 22.995], [6.568, 5.919, 21.247], [2.595, 1.55, 13.162], [3.062, 3.188, 21.045], [10.066, 4.448, 22.624], [4.746, 9.887, 19.02], [10.068, 8.439, 21.054], [6.491, 2.338, 17.359], [1.404, 0.903, 17.718], [3.064, 4.448, 22.626], [4.817, 1.784, 21.533], [8.353, 2.068, 19.263], [5.674, 4.108, 15.215], [6.57, 9.701, 22.638], [6.577, -0.225, 17.437], [1.317, 1.783, 21.526], [6.558, 8.785, 18.915], [1.321, 8.41, 23.004], [8.317, 3.16, 22.998], [10.063, 3.189, 21.041], [-0.298, 3.619, 19.063], [4.78, 6.103, 17.742], [10.058, 8.789, 18.907], [8.323, 9.848, 19.095], [6.566, 3.192, 21.047], [6.568, 0.669, 21.248], [8.32, 8.411, 23.012], [6.51, 4.985, 17.513], [3.112, 4.889, 17.496], [6.566, 4.449, 22.631], [6.603, 3.534, 18.988], [3.048, 8.728, 18.925], [8.546, 4.46, 16.044], [8.323, 0.352, 23.059], [8.194, 6.175, 17.661], [4.916, 2.056, 19.346], [1.411, 4.62, 19.361], [8.291, 7.294, 19.395], [3.148, 2.115, 17.491], [3.077, 8.442, 21.052], [3.012, 10.069, 17.187], [8.319, 7.038, 21.54], [10.135, 2.616, 17.224], [10.146, -0.079, 17.503], [7.096, 3.3, 15.807], [1.859, 2.585, 14.648], [0.911, 8.5, 15.192], [2.99, 7.353, 17.51], [8.452, 9.791, 15.618], [7.944, 1.7, 15.417], [3.589, 9.374, 14.435], [4.542, 7.816, 14.353], [9.666, 8.424, 15.498], [1.65, 6.002, 18.004], [3.057, 3.889, 14.897], [8.773, 7.31, 14.35], [8.464, 4.656, 19.032], [1.555, 1.007, 15.587], [7.865, 0.132, 11.295], [2.148, 9.708, 15.462], [5.331, 0.605, 15.254], [4.283, 0.756, 13.675]]}, "run_times": ["melt and quench of 2 cells with the learned potential PET-MAD, 64 runs (164 atoms): 2,658 to 6,344 s each on 4 vCPUs (AMD EPYC, Intel Xeon).", "r²SCAN relaxation, 128 runs (164 atoms): 89 to 1,094 s each on 16 vCPUs (AMD EPYC, Intel Xeon).", "HSE06 single point, 4 runs (164 atoms): 358 to 728 s each on 16 vCPUs (AMD EPYC, Intel Xeon)."]}